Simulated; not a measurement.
{"formula": "CsTaWO6", "space_group": "Imma", "property": "Bader charges", "method": {"name": "r²SCAN, with Bader's analysis of the density", "program": "our DFT code", "known_error": "In our tests on over 100 crystals, our DFT code's and VASP's mean charges of an element differed by 0.01 e in the median, and by about 0.3 e at most, in perchlorates, where our DFT code's match a calculation with all the electrons."}, "notes": ["Sites are numbered by element in the order of the structure's list, and are given only where an element's atoms differ by 0.05 e or more.", "A Bader charge is not an oxidation state: in a salt it's usually smaller, and in an alloy it also counts how the atoms share the space.", "Our own script averages the atoms' charges, and gives any maximum of the density on a bond between two like atoms of a non-metal or metalloid to those atoms.", "The values leave out spin–orbit coupling.", "The remaining notes are on the crystal's structure and ground state.", "In a wide-gap oxide of Ti, V, Nb, Ta, Mo or W, the gap in r²SCAN is typically 0 to 15% below the measured edge of absorption, by our tests.", "With spin–orbit coupling a gap in r²SCAN is usually too narrow, so it needn't be nearer the real one than the gap without."], "structure": {"cell": {"a": 7.31, "b": 7.376, "c": 10.401}, "sites": [["Cs", "4e", 0, 0.25, 0.6276], ["Ta", "4a", 0, 0, 0], ["W", "4c", 0.25, 0.25, 0.25], ["O", "4e", 0, 0.25, 0.3075], ["O", "4e", 0, 0.25, 0.9366], ["O", "16j", 0.1895, 0.0686, 0.1275]], "relaxed_in": "r²SCAN", "starting_structure": "a calculated one from the Materials Project"}, "values": {"mean_charges_e": {"Cs": 0.92, "Ta": 3.07, "W": 3.2, "O": -1.2}, "charges_of_unlike_sites_e": {"O1": -1.16, "O2": -1.25, "O3": -1.2}, "mean_basin_volumes_Å3": {"Cs": 36.4, "Ta": 8.9, "W": 8.5, "O": 14.4}}, "ground_state": {"method": "r²SCAN", "program": "our DFT code", "energy_above_hull_meV_per_atom": 7, "magnetic_order": "none"}, "notes_on_the_results": {"notes": ["The remaining notes are on the crystal's structure and ground state.", "The crystal lies 7 meV per atom above another structure of this formula, one from our own calculations in space group Ima2."]}, "run_times": {"this_property": ["Our DFT code, r²SCAN single point with Bader charges (18 atoms, 5×5×5 k-mesh): 52 s on 4 vCPUs (Intel Xeon)."]}}